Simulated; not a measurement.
{"film": "amorphous In–Ga–Zn oxide (In:Ga:Zn = 3:1:2)", "defect": "one H in an oxygen vacancy", "method": "Plane-wave PAW DFT in VASP 6.6.1, with the potentials In_d, Ga_d_GW, Zn, O and H, at 450 eV, in a periodic amorphous cell of about 72 metal atoms, made self-consistent at the one k-point (¼, ¼, ¼). Each run begins with a rough one in PBEsol, which in a charged cell gives a BRMIX warning, as it starts from neutral atoms. Every run is a single point at a structure that r²SCAN relaxed in our DFT code, in a cell that a learned potential had quenched. A defect's structure is a minimum from a search about one site. It needn't be the lowest there, nor its charge the stable one. The cell has one defect for about 100 O, and a uniform background cancels any charge. Its O are matched to the perfect film's by the least movement, which also names any vacant site, and a distance from the defect is from the nearest of that site and its H. r²SCAN and LAK are meta-GGAs, and HSE06 is a screened hybrid. A shift is a core electron's binding energy, as XPS sees it, less its element's mean in the perfect cell. An initial-state shift has no hole, and is that of the depth of r²SCAN's 1s level, for the metals too. A shift with the hole comes from the cost in total energy of taking an electron from one atom's O 1s, In 3d, Ga 2p or Zn 2p shell and out of the cell, while the valence electrons relax, without spin, and the atoms and the other core electrons are held. That cost less the 1s level's depth is set against its mean over eight O, or two atoms of that metal, drawn at random from the perfect cell, and the difference is added to the initial-state shift. A defect's cell is aligned with the perfect one on the levels of the half of the atoms that lie furthest from the defect. The atoms described are any hydroxyl's O, the nearest metal to any H on metal and, where electrons are trapped, the nearby metal or pair of metals whose spheres gain most s electrons in r²SCAN. Beside an H, those must also match the metals that hold the electrons in our DFT code. If that leaves no O or no metal, the most changed one is added, which is that within 4 Å whose 1s level the defect moves most, up or down. In, Ga and Zn count as bonded to O within 2.65, 2.35 and 2.5 Å, and to H within 2.45, 2.2 and 2.25, and H to O within 1.3.", "film's_making": "The film is modelled by 7 cubic, periodic and stoichiometric cells of 168 atoms, with no surface and no hydrogen of their own. A learned potential cooled each from a melt, at 10 K/ps from 1,900 to 700 K, at no pressure. 1 more of this film's cells was dropped for beginning to crystallise. r²SCAN relaxed the cells to zero pressure, though a cube keeps a shear stress of about 1 GPa, and aged them: it put a vacancy (neutral, and +2) or a proton at each O, or a hydride beside each metal atom, relaxed, undid that and relaxed again, and kept any form that was over 0.04 eV lower with no O–O or metal–metal bond. A wider search can still find lower ones. A sputtered or ALD film isn't made so, and its structure may differ.", "known_errors": "An initial-state shift can have the wrong sign beside a defect: in our first 450 or so defects, r²SCAN's hole added 0.4 to 1.0 eV at a hydroxyl, and took 0.3 to 1.0 eV from a metal with trapped electrons, 0.2 ± 0.1 from a hydride's metal and 0.1 ± 0.2 from an O beside a vacancy. Beside a charged defect that was alone, with no free carriers, the shifts would be roughly 0.2 eV higher for each positive charge and lower for each negative one, which can be 100% of them, and that isn't added. The few drawn atoms leave the zero of the shifts with a hole unsure by about 0.04 eV, or 8% of a shift of 0.5 eV. In five defects' cells, a cutoff of 600 eV or four k-points moved r²SCAN's shifts by at most 0.01 eV, or 2% of their mean size. Between gases, such shifts were within about 5% of those of PySCF with all electrons, though each metal had only two or three gases. No larger cell was tried, and no second code has repeated a film.", "lab_check": "Against hydroxyls' measured O 1s shifts in eight crystalline hydroxides and oxyhydroxides, r²SCAN's were 14% (0.16 eV) off on average, mostly too small, which passes our bar of 25%. LAK's and HSE06's were 12% off. In amorphous InGaZnO₄, ZnGa₂O₄ and ZnAl₂O₄, seven separations of O 1s from a metal's line, less the same in that metal's own oxide, were 92% (0.23 eV) off in r²SCAN, which misses that bar, though the sources themselves scatter by 0.1 to 0.3 eV. The shifts of metal–metal bonds in GaSe and InSe had the right sign and were 33% too small, but are too few for a test. No shift at a vacancy or a hydride was checked.", "series": "XPS shifts: single H atoms in oxygen vacancies in amorphous In–Ga–Zn oxide (In:Ga:Zn = 3:1:2)", "cell": {"name": "cell 1, site 99", "atoms_with_no_defect": "In36 Ga12 Zn24 O96", "side_Å": 12.97, "film's_density_g/cm³": 6.19}, "charge": "+1", "hydrogen_is": "H on metal", "metals_about_the_vacant_site_in_the_perfect_film": "In3Zn", "atoms_within_4_Å_of_the_defect_or_described_below,_by_their_numbers_in_this_cell,_xyz_in_Å": "the vacant site: 0.10 -0.02 0.27; H 167: 0.00 0.00 0.00; Zn 61: 0.28 -1.25 -1.05; In 6: -1.56 1.16 0.55; O 110: 0.02 2.18 1.37; In 29: -0.08 -0.94 2.62; In 9: 1.84 1.89 0.36; O 139: 0.28 -2.48 1.18; O 72: -1.84 1.37 -1.54; O 82: 1.73 0.00 2.57; O 92: -2.00 -0.18 2.20; O 145: -1.49 -2.14 -1.25; O 99: 3.02 0.16 0.03; O 149: 0.50 -0.46 -2.89; O 95: 1.93 -2.42 -1.09; O 166: 1.42 2.44 -1.77; In 0: -0.16 1.67 -2.98; In 18: -2.64 -0.61 -2.23; Zn 63: 3.30 -0.71 1.87; Ga 46: 1.90 -3.24 0.63; O 134: -3.79 -0.31 -0.27; Zn 60: 3.38 -1.08 -1.44; In 13: -1.39 -3.59 0.46", "atoms": [{"line": "O 1s of atom 110", "is": "the most changed O within 4 Å", "neighbours_(and_how_many_O_each_metal_has)": "Zn at 2.01 Å (5 O), In at 2.06 Å (4 O), In at 2.10 Å (6 O)", "from_the_defect_Å": 2.47, "in_the_perfect_film": "Zn at 1.92 Å (5 O), In at 2.07 Å (5 O), In at 2.10 Å (6 O)", "moved_from_there_Å": 0.32, "initial-state_shift_in_r²SCAN_eV": -0.39, "of_which_the_change_from_the_perfect_film_eV": 0.35, "shift_with_the_hole_eV": {"r²SCAN": -0.49, "LAK": -0.49, "HSE06": -0.53}}, {"line": "Zn 2p of atom 61", "is": "the nearest metal to an H on metal", "neighbours": "O at 2.00, 2.01 and 2.02 Å; H at 1.66 Å; nearest metal Ga at 3.06 Å", "from_the_defect_Å": 1.66, "in_the_perfect_film": "O at 1.92, 2.00, 2.00 and 2.02 Å; nearest metal Ga at 3.08 Å", "moved_from_there_Å": 0.09, "initial-state_shift_in_r²SCAN_eV": 0.48, "of_which_the_change_from_the_perfect_film_eV": 0.65, "shift_with_the_hole_eV": {"r²SCAN": 0.16, "LAK": 0.17, "HSE06": 0.15}}], "other_atoms_within_4_Å": {"columns": "the atom (and its neighbours), its distance from the defect in Å, its initial-state shift in r²SCAN, and the change in that from the perfect film, in eV", "rows": ["In 6 (4 O and 1 H, was 5 O) 2.02 0.21 0.44", "In 29 (5 O) 2.53 0.06 0.25", "In 9 (6 O) 2.59 0.06 0.22", "O 139 (In2Ga) 2.63 0.12 0.33", "O 72 (In3Zn) 2.76 0.29 0.06", "O 82 (In2Zn, was In3Zn) 2.82 -0.28 0.03", "O 92 (In3Zn) 2.86 0.34 0.24", "O 145 (In3Zn) 2.89 -0.09 -0.04", "O 99 (In2Zn2) 2.94 0.00 0.07", "O 149 (In3Zn) 2.97 0.00 -0.01", "O 95 (GaZn3) 3.28 0.57 0.06", "O 166 (In3Zn) 3.33 0.19 -0.06", "In 0 (6 O) 3.42 0.00 -0.08", "In 18 (6 O) 3.51 0.35 -0.04", "Zn 63 (4 O) 3.64 0.00 -0.05", "Ga 46 (4 O) 3.70 0.11 0.16", "O 134 (In3Zn) 3.82 0.31 0.03", "Zn 60 (4 O) 3.83 0.28 0.07", "In 13 (6 O) 3.86 -0.29 0.17"]}, "initial-state_shifts_in_r²SCAN_of_the_cell's_95_O": {"mean_change_from_the_perfect_film_of_the_11_within_4_Å_eV": 0.1, "greatest_eV": {"here": 0.84, "at_the_same_sites_in_the_perfect_film": 0.81}, "number_over_+0.8_eV": {"here": 1, "at_the_same_sites_in_the_perfect_film": 1}}, "rough_addition_to_the_shifts_beside_the_defect_if_it_were_alone,_with_no_background_or_free_carriers,_as_a_point_charge_in_the_film's_calculated_static_permittivity_eV": 0.19, "mean_seconds_for_one_hole_on_16_vCPUs,_with_the_last_two_starting_from_r²SCAN's_orbitals": {"the start in PBEsol": 286, "r²SCAN": 426, "LAK": 596, "HSE06": 3229}, "run_times": ["r²SCAN ground state, with core levels and field gradients, in VASP, 2 runs (168 atoms): 445 to 529 s each on 16 vCPUs (AMD EPYC, Intel Xeon).", "single points with a core hole in r²SCAN, then LAK, then HSE06, in VASP, 2 runs (168 atoms): 3,238 to 5,841 s each on 16 vCPUs (AMD EPYC).", "LAK ground state, with core levels and field gradients, in VASP (168 atoms): 945 s on 16 vCPUs (AMD EPYC).", "HSE06 ground state, with core levels and field gradients, in VASP (168 atoms): 3,703 s on 16 vCPUs (AMD EPYC)."]}